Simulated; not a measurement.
{"material": "amorphous C₇₀H₃₀ at 2.675 g/cm³", "nominal_atomic_percent": {"C": 70.0, "H": 30.0}, "how_its_cells_were_made": "Learned potentials (NEPs) cooled 6 melts of about 127 atoms (starting temperature 4000 K) at 8.8 K/ps, at the stated density. Of several coolings of each, the amorphous one of lowest energy was annealed by the learned potential PET-MAD. The amorphous ones were 3 from NEP89. VASP, in r²SCAN+rVV10 without spin, then relaxed each glass's atoms at 0 K. Springs hindered gas molecules from forming while it was hot. The density is an input. So fast a quench leaves far more dangling bonds than a real film has, and the composition may really crystallise or unmix.", "cell": "Number 1 of 3. One cell's values scatter about the glass's.", "atoms_in_the_cell": {"C": 89, "H": 38}, "structure": {"method": "A learned potential's quench, last relaxed in r²SCAN+rVV10 by our DFT code.", "cubic_cell_side_angstrom": 8.825, "positions_angstrom": {"C": [[6.84, 2.45, 1.12], [0.97, 1.86, 0.69], [4.49, 5.5, 4.13], [6.61, 6.53, 3.43], [0.87, 5.93, 1.83], [5.44, 1.97, 7.38], [1.31, 7.49, 7.31], [5.14, 7.78, 1.81], [1.37, 6.97, 0.9], [5.95, 4.17, 8.11], [6.13, 0.03, 1.58], [0.74, 5.77, 5.58], [6.07, 6.09, 5.86], [0.29, 7.68, 3.61], [7.34, 7.11, 7.7], [3.38, 5.52, 5.12], [6.35, 3.77, 0.68], [7.13, 2.5, 2.6], [3.83, 5.67, 2.78], [3.15, 2.56, 4.18], [4.5, 1.98, 1.3], [0.46, 5.36, 4.21], [0.62, 8.29, 1.24], [6.06, 1.19, 8.29], [1.09, 5.18, 7.89], [7.08, 4.16, 7.17], [1.03, 4.2, 0.04], [4.39, 5.89, 0.39], [5.46, 5.64, 8.19], [8.0, 0.97, 6.84], [4.14, 8.19, 5.66], [0.43, 3.59, 2.26], [4.91, 7.83, 4.44], [4.17, 3.18, 0.4], [3.49, 1.19, 4.25], [6.98, 7.18, 6.3], [0.8, 2.24, 1.98], [4.95, 6.11, 6.86], [7.94, 3.7, 2.89], [1.52, 0.08, 7.74], [7.07, 6.39, 1.12], [2.81, 7.53, 1.27], [4.86, 5.45, 1.73], [1.27, 0.46, 0.41], [7.13, 1.32, 5.8], [0.42, 1.24, 3.02], [1.0, 2.83, 8.49], [0.82, 4.63, 1.38], [0.87, 4.79, 6.54], [3.38, 1.14, 1.79], [2.72, 0.21, 0.85], [0.52, 2.95, 4.85], [3.76, 5.25, 6.53], [3.58, 3.3, 3.17], [0.81, 8.09, 4.98], [4.25, 8.02, 3.07], [0.17, 3.96, 3.89], [1.27, 6.53, 8.29], [3.88, 3.77, 6.75], [5.89, 1.8, 6.09], [0.95, 2.44, 7.14], [3.18, 7.05, 2.7], [5.54, 6.49, 4.49], [0.87, 8.67, 2.67], [0.89, 0.61, 5.33], [5.95, 6.47, 2.06], [4.14, 7.33, 0.56], [4.76, 3.24, 7.82], [4.39, 7.51, 6.9], [0.58, 6.27, 3.19], [1.0, 7.11, 5.96], [6.67, 4.7, 5.84], [7.37, 0.78, 8.02], [7.51, 7.79, 3.53], [3.09, 0.31, 8.22], [5.09, 4.0, 1.43], [2.93, 4.5, 2.72], [3.72, 0.55, 3.08], [0.74, 0.99, 6.77], [7.11, 0.1, 2.68], [4.79, 2.95, 2.44], [5.87, 2.56, 3.35], [0.68, 1.63, 4.43], [0.79, 3.4, 6.17], [6.64, 6.43, 8.57], [3.51, 0.55, 5.52], [7.78, 1.23, 2.85], [4.05, 8.05, 8.08], [5.8, 1.35, 0.91]], "H": [[7.74, 7.18, 1.34], [3.11, 3.38, 0.38], [7.41, 4.58, 2.64], [8.21, 7.6, 8.03], [5.28, 2.18, 5.31], [3.47, 5.39, 0.13], [2.5, 2.97, 4.91], [4.95, 4.53, 4.1], [2.69, 4.33, 1.69], [7.96, 0.52, 0.04], [7.23, 5.68, 3.6], [2.05, 4.66, 3.27], [5.68, 8.61, 4.45], [6.47, 8.12, 6.15], [8.41, 8.24, 1.03], [7.49, 3.17, 7.07], [7.7, 5.57, 1.35], [2.91, 6.48, 5.07], [5.98, 3.27, 4.14], [5.66, 1.59, 3.76], [7.31, 8.19, 4.5], [3.08, 1.12, 6.31], [2.88, 3.37, 6.9], [7.76, 2.24, 0.61], [7.84, 4.77, 7.61], [7.86, 7.21, 5.71], [4.2, 3.34, 5.81], [2.63, 4.8, 4.85], [2.64, 1.9, 2.04], [3.4, 1.31, 7.96], [2.38, 7.07, 3.42], [7.17, 4.4, 0.92], [6.72, 8.4, 0.79], [7.46, 4.63, 5.13], [5.9, 4.04, 5.49], [7.41, 1.3, 4.76], [2.98, 5.63, 7.15], [1.92, 8.69, 2.88]]}}, "density": {"method": "It's an input.", "g_per_cm3": 2.67}, "pressure": {"method": "The static pressure at that density, in r²SCAN+rVV10 by our DFT code.", "known_error": "It was within 1.5 GPa of VASP's in 19 films. It depends on the quench, and isn't a prediction of a deposited film's stress.", "caution": "Some of these results are doubtful; see the notes after them.", "gpa": 28.5, "notes_on_the_results": {"caution": ["At this density the quenched network is strongly compressed, so the values below aren't those of a film that is free of stress."]}}, "thermal_conductivity": {"method": "Calculated by the harmonic theory of Allen and Feldman, in r²SCAN+rVV10 without spin, by our plane-wave PAW DFT code. That relaxed the cell's atoms again at its volume, to 0.003 eV/Å, and found its force constants by perturbation theory, at 500 eV and the k-point (¼, ¼, ¼). They were interpolated to 4×4×4 wavevectors. The long-ranged forces of the Born charges are left out in this cell, and the levels there are smeared by 0.05 eV. A mode's diffusivity sums its couplings to the others by the heat flux, and we gave that sum's delta function a Gaussian's standard deviation of 2.9 meV, which is four spacings of the lower half of the modes. The modes have Bose–Einstein statistics, and the structure is frozen at every temperature. Anharmonicity, the long free paths of sound waves, any electrons' heat and a film's interfaces are left out.", "known_error": "It failed its check, and can read far too low. For 17 films of silicon nitride, silicon and carbon at room temperature, it gave a median 0.7 of the measured value, and 0.4 to 1.0 for eight in ten. It told them apart no better than one constant does. Hydrogenated silicon came out at a third of the measured value, and a bulk diamond-like carbon at under a tenth. Three carbon films read 0.8 to 1.5 at room temperature, and 0.4 to 0.9 at 100 K.", "cautions": ["Some of these results are doubtful; see the notes after them."], "at_300_k_w_per_m_k": 2.15, "along_x_y_and_z_at_300_k_w_per_m_k": [0.982, 2.68, 2.79], "by_temperature_w_per_m_k": {"100 K": 0.482, "150 K": 0.912, "200 K": 1.36, "250 K": 1.78, "300 K": 2.15, "400 K": 2.75, "500 K": 3.17, "600 K": 3.47}, "notes_on_the_results": {"cautions": ["In this cell, halving or doubling the Gaussian changes the value at 300 K by 13%.", "In this cell, halving or doubling the Gaussian changes the value at 100 K by 38%.", "Its response to a field was very uneven, or off by over 10% by the program's estimate, so it was run again without the field."]}}, "notes_on_the_results": {"remarks": ["3 of the 6 melts ended with crystallites or stacked layers, and are left out."]}, "run_times": ["r²SCAN+rVV10 relaxation, perturbation theory with a field and Allen–Feldman sums in our DFT code (127 atoms): 449 s on 16 vCPUs (AMD EPYC).", "r²SCAN+rVV10 relaxation, perturbation theory and Allen–Feldman sums in our DFT code (127 atoms): 418 s on 16 vCPUs (AMD EPYC)."]}